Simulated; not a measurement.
{"formula": "Ra2AmReO6", "space_group": "Fm-3m", "property": "electric field gradients and quadrupole couplings", "method": {"name": "r²SCAN", "program": "dft", "known_error": "In our tests on 74 crystals, none a known magnet or with a U, 83 quadrupole couplings lay typically 10% from the measured ones, but small ones can be far off, and in four salts with nearly degenerate d orbitals Fe's Mössbauer splittings were mostly 1.6 to 3 times too large."}, "notes": ["The gradients are for atoms at rest. Vzz is the tensor's principal value of largest size. A coupling is the size of eQVzz/h, for the isotope's tabulated quadrupole moment Q (Stone, IAEA, INDC(NDS)-0833, 2021).", "Spin–orbit coupling is left out, which can move the gradients at and beside Am and Re. In our tests it moved some heavy elements' by next to nothing, and Bi's in Bi₂Se₃ by over half.", "We haven't compared a gradient at Ra with measurement, so the known error doesn't cover it.", "The remaining notes are on the crystal's structure and ground state.", "Nearly all the compounds of Am and Ra from which the hull is built are copies of like elements' compounds, so a missing competing phase is likelier than usual.", "A partly filled 5f shell has several states in r²SCAN, and a calculation can end in one that is up to 0.1 eV per atom above the lowest, with another gap and another ranking of the magnetic orders. In our tests against measurement, r²SCAN bound trivalent americium too weakly, by about 0.8 eV for each Am atom, and tetravalent by 0.4. So it can make americium divalent where it really isn't.", "The ground state's moments on americium are the spins alone, without the orbital moments that spin–orbit coupling brings. In trivalent americium, the usual kind, the orbital moment cancels the spin, so americium may really have no moment.", "r²SCAN puts the filled 5f levels of americium too high and the empty ones too low, which can close a gap.", "Without a U, r²SCAN can turn an insulating oxide or halide with moments into a metal.", "The magnetic orders were compared without spin–orbit coupling, which is strong on Re, and can change which is lowest.", "r²SCAN can give a metal moments that are too large, or that the real one lacks, and can choose the wrong order."], "caution": "Some of these results are doubtful; see the notes after them.", "structure": {"cell": {"a": 8.573}, "sites": [["Ra", "8c", 0.25, 0.25, 0.25], ["Am", "4a", 0, 0, 0], ["Re", "4b", 0.5, 0.5, 0.5], ["O", "24e", 0.2695, 0, 0]], "relaxed_in": "r²SCAN", "starting_structure": "a guess, made by putting other elements into another crystal's structure, with its cell estimated from like compounds, by learned potentials and a fit to DFT's volumes"}, "values": {"sites": {"Ra": {"Vzz_1e21_V_per_m2": 4.03, "asymmetry": 0.0}, "Am": {"Vzz_1e21_V_per_m2": null}, "Re": {"Vzz_1e21_V_per_m2": null}, "O": {"Vzz_1e21_V_per_m2": 4.31, "asymmetry": 0.0, "Vzz_axis": "along ⟨100⟩ (towards a neighbouring Re)", "isotope": "17O", "quadrupole_coupling_size_MHz": 2.67, "highest_NQR_line_MHz": 0.8}}}, "ground_state": {"method": "r²SCAN", "program": "dft", "energy_above_hull_meV_per_atom": 0, "magnetic_order": "antiferromagnetic"}, "notes_on_the_results": {"notes": ["In 10²¹ V/m², Vzz comes out as +8.72 (asymmetry 0.00) at Am. That isn't given as a value, since the f shell may be partly filled, and this calculation can't be relied on for which of its orbitals are filled.", "In 10²¹ V/m², Vzz comes out as −3.45 (asymmetry 0.00) at Re. That isn't given as a value, since this run lacks the harder PAW data that we use for that element.", "Among the atoms of O, Vzz lies along 3 different directions.", "By Löwdin's projections, O's p orbital along the axis of Vzz holds 1.57 electrons, and the two across it 1.68 each on average. These counts move charge from anions to cations, so they compare only between sites with like neighbours, and to about 0.03 electron. In our tests an imbalance of under 0.2 electron followed the gradient poorly.", "At Ra, a coarser mesh of k-points may change the gradient by up to a quarter, or by 0.04 × 10²¹ V/m² where it is small.", "The gradients are those of the magnetic state, whose order, uneven filling of the orbitals or slight distortion can give a site a gradient or an asymmetry that the structure's symmetry forbids. Where it makes a site's atoms differ, the largest is given. Vzz runs from +2.03 to +4.31 at O. An NQR line leaves out the hyperfine field of that order, which would split it.", "The remaining notes are on the crystal's structure and ground state.", "In its magnetic order, a distortion shifts atoms by up to 0.03 Å, which is averaged out in the structure that is given.", "Spin–orbit coupling takes the ground state's density of states at the Fermi level from 0.23 to 0.29 per eV per atom."]}, "run_times": {"this_property": ["r²SCAN single point with electric field gradients, 2 runs (20 atoms, spin-polarised): 45 s (640 k-points) and 57 s (256 k-points) on 16 vCPUs (Intel Xeon).", "r²SCAN single point (20 atoms, 256 k-points, spin-polarised): 24 s on 16 vCPUs (AMD EPYC).", "Together these used 34 vCPU-minutes."]}}